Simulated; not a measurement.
{"formula": "Sr3Sc2O6", "space_group": "I4/mmm", "property": "point defect", "of": {"defect": "O vacancy", "site": ["O", "8g", 0, 0.5, 0.0826]}, "method": {"name": "r²SCAN supercell at one k-point, searched from several starting structures in PBEsol, corrected for its size, and set against HSE06's band edges", "program": "VASP 6.6.1, with our DFT code for the band edges and the permittivity, and pydefect 0.10.1 for the correction", "known_error": "Seven anion vacancies' levels were 0.6 eV from measured ones on average; formation energies were 0.5 eV off for Schottky and Frenkel pairs, nearly all in halides, and a like calculation of neutral oxygen vacancies was 0.8 eV off."}, "notes": ["The remaining notes are on the crystal's structure and ground state.", "The gap in r²SCAN is typically 20 to 30% too narrow, by our tests."], "caution": "Some of these results are doubtful; see the notes after them.", "values": {"host_band_gap_eV": 4.04, "stable_charges": [2, 1, 0], "further_charges_may_be_stable": true, "transition_levels": [{"charges": "+2/+1", "above_valence_band_eV": 2.88, "below_conduction_band_eV": 1.17}, {"charges": "+1/0", "above_valence_band_eV": 3.65, "below_conduction_band_eV": 0.39}], "formation_energy_with_fermi_level_at_valence_band_top_eV": {"+2": -5.71, "+1": -2.83, "0": 0.82}, "formation_energy_with_fermi_level_in_mid_gap_eV": -1.66, "growth_for_these_energies": {"favours_the_defect": "most", "chemical_potentials_from_elements_at_0_K_eV": {"O": -5.95}, "in_equilibrium_with": ["the phases into which the crystal would decompose, in its place", "elemental Sr", "solid SrO from the Materials Project"]}, "opposite_growth": {"chemical_potentials_from_elements_at_0_K_eV": {"O": -1.1}, "in_equilibrium_with": ["the phases into which the crystal would decompose, in its place", "O₂ gas at 1000 K and 1 bar"], "adds_to_formation_energy_eV": 4.85}, "unpaired_electrons": {"+2": 0, "+1": 1, "0": 0}, "capture_of_a_carrier": {"charge_before": 1, "captures": "hole", "zero_phonon_line_eV": 2.88, "relaxation_energy_eV": 1.16, "mean_phonon_energy_meV": 53, "huang_rhys_factor": 21.8, "classical_barrier_to_nonradiative_capture_eV": 0.63, "emission_peak_if_radiative_eV": 1.72, "emission_width_at_300_K_eV": 0.67}}, "structure": {"cell": {"a": 4.056, "c": 20.066}, "sites": [["Sr", "2a", 0, 0, 0], ["Sr", "4e", 0, 0, 0.1811], ["Sc", "4e", 0, 0, 0.3986], ["O", "4e", 0, 0, 0.3013], ["O", "8g", 0, 0.5, 0.0826]], "relaxed_in": "r²SCAN", "starting_structure": "a calculated one, made by putting other elements into a structure from the Materials Project or the Crystallography Open Database and relaxing it with the learned potential PET-OMat"}, "ground_state": {"method": "r²SCAN", "program": "our DFT code", "energy_above_hull_meV_per_atom": 35, "magnetic_order": "none"}, "notes_on_the_results": {"notes": ["Charges from +2 to 0 were calculated, in a supercell of 99 atoms whose images lie 12.2 Å apart. There, at one mean-value k-point, away from Γ, VASP relaxed eight defect structures with PBEsol, and then, with r²SCAN, the best at each charge that the defect held. A relaxation stops, often at its first step in the second functional, once it is predicted to gain under 4 meV more in the first or 8 meV in the second, and that gain is counted. One that runs out of steps may have up to 50 meV left. The size correction (after Kumagai and Oba) uses a static permittivity of 14 to 30 by axis. Of two sites it is on the one that is lowest at a charge of +2, by 0.56 eV in PBEsol. Its other charges were started only there, and on another site its levels may differ.", "Aligned by the mean electrostatic potential, HSE06's valence-band top lies 0.74 eV below r²SCAN's, and its conduction-band bottom 0.31 eV above r²SCAN's, whose gap is 3.00 eV with the supercell's settings. Unless it is said below, a deep level stays put while those edges move, so its depth changes by that edge's shift.", "At a charge of +2, its 2 nearest Sc (at first 2.06 Å away) move about 0.1 Å outwards. At a charge of +1, with one unpaired electron and 51% of the atoms' spin on two Sc, its 2 nearest Sc (at first 2.06 Å away) move by under 0.05 Å on average. At a charge of 0, its 2 nearest Sc (at first 2.06 Å away) move about 0.1 Å outwards.", "These energies put the crystal 35 meV per atom above its competing phases of other formulas, so it is taken as level with them, which narrows the chemical potentials' range or fixes them.", "At a charge of +1 the defect can capture a hole from the valence-band top, which frees 2.88 eV. The atoms then move, by 3.3 amu^½ Å in mass-weighted distance, and give 1.16 eV to phonons, so the emission peaks at 1.72 eV. Of that relaxation, 0.39 eV is the correction for the cell's size, mostly for the ions' polarisation beyond it. The motion and its forces are only those within the cell. By the forces that set off that motion, the phonons' mean energy is 53 meV, and so the Huang–Rhys factor is 22. That makes the band 0.59 eV wide at half its height in the cold, and 0.67 eV at 300 K. The two states' parabolas cross 0.63 eV up, which is the classical barrier to capture without light. Any error in HSE06's gap passes into these energies. Stiff modes rule the phonons' mean energy, so the Huang–Rhys factor is a lower bound. The hole is taken from its band's edge, though by this method it first traps itself in this crystal, by perhaps 0.30 eV, which would lower the zero-phonon line by as much. In our tests in GaN, this method's emission peaks were 0.15 to 0.9 eV too low.", "No run was made at a negative charge, since the search stops where PBEsol shows no level of the defect's own for more electrons, so such a state isn't ruled out.", "A separate search, for the crystal's neutral vacancies, which our DFT code relaxed from a learned potential's guesses, found this defect lower, with a formation energy at the valence-band top of 0.24 eV at a charge of 0, though perhaps on another site. So a stable charge or a level may be missing or wrong here.", "O₂ is taken as no richer than at 1000 K and 1 bar, and all else is at 0 K. With the Fermi level less than 2.85 eV above the valence-band top its energy is below zero, so it would form until it had pushed the Fermi level back.", "HSE06 often makes so wide a gap too narrow, by a few tenths of an eV or, in the widest, by over 2 eV, so levels may lie further from one edge or both than is given, and one just inside the true gap may be missed. The edges' error also passes into the formation energies of charged states, and of those with a shallow or localised carrier."]}, "run_times": {"this_property": ["Our DFT code, r²SCAN single point (11 atoms, 64 k-points): 7 s on 4 vCPUs (AMD EPYC).", "Our DFT code, HSE06 single point with band energies (11 atoms, 49 k-points, bands at 2 k-points): 30 s on 16 vCPUs (AMD EPYC).", "Our DFT code, r²SCAN single point with band energies (11 atoms, 147 k-points, bands at 4 k-points): 10 s on 4 vCPUs (AMD EPYC).", "Our DFT code, r²SCAN DFPT Γ-point phonons, permittivity and Born charges with their ground state (11 atoms, 64 k-points, further k-points of its own for the field's response): 15 s on 16 vCPUs (AMD EPYC).", "pydefect, finite-size charge corrections, 9 runs: 2 to 4 s each on 4 vCPUs (AMD EPYC), summing to 26 s.", "Its runs, timed or not, include those on the perfect crystal, and any on an element, but not those behind its hull of competing phases."]}}